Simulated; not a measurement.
{"formula": "NiVF6", "space_group": "P-1", "property": "band gap", "method": {"name": "HSE06, without phonons or spin–orbit coupling", "program": "dft", "known_error": "In our tests on 44 magnetic insulators of 3d metals, HSE06 missed the measured gap, mostly an edge of absorption, by 0.7 eV on average, and was usually too wide."}, "notes": ["Whether the gap is direct is judged in the zone of the magnetic cell, which is twice as large as the crystal's primitive cell and folds its bands.", "Excitations within a partly filled d shell can absorb light far below this gap.", "The remaining notes are on the crystal's structure and ground state.", "The crystal's structure is within 0.1 Å of space group R-3.", "r²SCAN+U can choose the wrong magnetic order, or give one to a crystal that really has none.", "With a U, an order of the d orbitals can distort a crystal far more than it really does."], "structure": {"cell": {"a": 4.961, "b": 4.977, "c": 5.298, "alpha": 89.74, "beta": 62.12, "gamma": 60.35}, "sites": [["Ni", "1a", 0, 0, 0], ["V", "1g", 0, 0.5, 0.5], ["F", "2i", 0.1201, 0.141, 0.2649], ["F", "2i", 0.1266, 0.2608, 0.7432], ["F", "2i", 0.4791, 0.3783, 0.2542]], "relaxed_in": "r²SCAN+U (U = 2.4 eV on Ni and 1 eV on V)", "starting_structure": "a calculated one, made by putting other elements into a structure from the Materials Project or the Crystallography Open Database and relaxing it with the learned potential PET-OMat"}, "values": {"band_gap_eV": 3.29, "gap_type": "indirect, but nearly direct", "least_direct_gap_eV": 3.32, "sizes_of_the_largest_moments_within_atomic_spheres_μB": {"Ni": 1.76, "V": 0.79}}, "ground_state": {"method": "r²SCAN+U", "program": "dft", "energy_above_hull_meV_per_atom": 0, "band_gap_eV": 1.42, "magnetic_order": "antiferromagnetic"}, "notes_on_the_results": {"notes": ["The remaining notes are on the crystal's structure and ground state.", "The crystal's relaxation began in space group R-3 with 8 atoms in the primitive cell, and didn't keep that symmetry."]}, "run_times": {"this_property": ["HSE06 single point with band energies (16 atoms, 48 k-points, bands at 4 k-points, spin-polarised): 67 s on 16 vCPUs (AMD EPYC)."]}}